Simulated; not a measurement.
{"material": "amorphous SiO₂/largely crystalline HfO₂ with an oxide layer of 75% Ba and 25% Lu", "family": "dipole layers between amorphous silica and largely crystalline hafnia", "design": {"dopant": "Ba", "codopant": "Lu", "share": 25}, "added_cations_1e14_per_cm2": {"Ba": 5.44, "Lu": 1.81}, "method": "Learned potentials made this structure. NEP89 quenched the two films, and PET-MAD relaxed them, and then, with every mass set to 25 u, melted the middle of the stack at 5000 K, held it at 3200 K for 4.5 ps, cooled it to 1400 K in 9 ps and then to 100 K, and relaxed it. r²SCAN at 500 eV (PAW, Γ point, dipole correction) then relaxed it for up to 12 steps, towards 0.12 eV/Å. Atoms tagged 0 stayed where the potentials put them, and those tagged 2 moved as one body. The undoped stacks' and crystalline oxides' values were calculated beforehand in the DFT code, with the same PAW files. A threshold shift is the vacuum step of a blank, which is the same stack with a layer of HfO₂, less this stack's.", "check_against_measurements": "This method missed its check: for six elements, differences between mean shifts were 0.32 V off, where 0.25 was allowed and predicting no change gives 0.44. That supports a large change's direction, and not its size. The other quantities are unchecked. No measured shift was compared for Ba. No measured shift was compared for Lu.", "limits": "There is no silicon channel, gate metal or fixed charge, and the layer was put at the interface by hand. The potentials have no explicit long-range electrostatics. PET-MAD's energies favour large dipoles more than r²SCAN's do, so it probably exaggerates differences between layers. The slab's free faces can set its gap. The melt's height is fixed by an assumed volume for each oxide, which the added thickness mostly repeats.", "note": "This is one small glass. Its step scatters from glass to glass by 0.6 to 1.2 V, depending on the layer, so only the mean of many is a prediction. A state's shares are as the DFT code divides it among the atoms, and another division would give other shares.", "zero_of_the_shifts": "The blank only adds HfO₂ to HfO₂, which should shift nothing, yet its vacuum step lies 0.26 ± 0.05 V from that of the stack with no layer, for an unknown cause. So the zero of these shifts is unsure by about that much, and those from the blank were mostly more negative than the measured ones.", "threshold_shift_of_all_cells_V": {"mean": -1.091, "standard_error": 0.083, "cells": 128, "mean_from_the_stack_with_no_layer": -0.827}, "r2SCAN": {"vacuum_step_hafnia_less_silica_eV": 0.217, "slab_gap_eV": 3.658, "highest_filled_state_shares": {"O": 0.95, "Si": 0.01, "Hf": 0.0, "Lu": 0.01, "Ba": 0.03}, "lowest_empty_state_shares": {"O": 0.7, "Si": 0.25, "Hf": 0.01, "Lu": 0.03, "Ba": 0.03}, "threshold_shift_V": -1.583, "largest_force_left_eV_per_angstrom": 0.051, "dopants": {"Ba": {"effective_coordination_number": 5.75, "oxygen_bond_angstrom": 2.734, "share_of_its_oxygens_on_Si": 0.55, "share_of_its_oxygens_on_Hf": 0.59}, "Lu": {"effective_coordination_number": 5.18, "oxygen_bond_angstrom": 2.184, "share_of_its_oxygens_on_Si": 0.82, "share_of_its_oxygens_on_Hf": 0.18}}, "Si_O_Si_bridges": 40, "oxygens_on_one_Si": 16, "O_O_bonds": 0}, "structure_from_the_learned_potentials": {"cell_angstrom": [10.5, 10.5, 30.0], "elements": "O O O O O Si Si O Si Si Si Si O O O O O O Si O O O Si O Si Si O Si Si O O O O O O Si O O O O Si O O O O Si Si Si O O O Si Si Si O O O O O O O Si O O O Si O O Si Si O O Hf O O O Hf Hf O O O O Hf O O Hf O O Hf O Hf O O O Hf O O O O O Hf Hf O O O O O O O Hf O O O O O O O Hf Hf Hf Hf O O O O O Hf O O Hf Hf O O Hf Hf O O Hf Hf O Hf Hf O O Lu O Ba O O O Ba O Lu O O Ba Ba Ba Ba O O", "tags": "00011101110100101100001110110011101000110001010010101100001001111000111112211211212111211122221112222112222221121112112221112222221211211211122111111111111111111", "positions_angstrom": [[0.65, 7.372, 8.831], [7.923, 1.244, 9.059], [8.606, 9.774, 6.046], [8.449, 10.276, 16.378], [3.031, 10.229, 11.088], [8.053, 6.655, 10.155], [7.054, 9.508, 6.489], [6.855, 6.584, 11.204], [7.911, 2.852, 9.398], [2.521, 5.472, 12.365], [3.577, 5.791, 7.421], [0.006, 1.668, 15.114], [9.646, 9.429, 8.354], [1.666, 3.479, 5.494], [8.972, 7.975, 10.355], [0.365, 2.667, 7.592], [7.943, 4.719, 15.168], [3.798, 7.995, 9.993], [6.63, 6.561, 7.224], [2.725, 1.775, 7.116], [2.504, 6.864, 6.822], [7.392, 6.573, 8.669], [1.236, 2.824, 12.559], [1.21, 1.528, 11.547], [4.748, 9.841, 15.639], [6.426, 0.661, 8.797], [5.419, 0.085, 10.005], [9.214, 4.153, 11.474], [10.016, 9.482, 6.786], [9.395, 3.806, 5.722], [9.122, 2.874, 10.49], [9.093, 5.427, 10.486], [1.128, 2.285, 14.066], [0.58, 0.2, 6.603], [6.551, 3.293, 10.123], [1.262, 1.297, 7.606], [8.175, 3.65, 8.035], [7.003, 2.709, 5.795], [5.848, 5.014, 13.518], [1.743, 6.349, 11.143], [0.353, 3.848, 6.446], [1.536, 0.612, 9.034], [5.041, 6.431, 7.513], [2.512, 3.819, 12.332], [3.737, 4.37, 6.676], [4.444, 9.414, 10.78], [5.783, 1.675, 6.105], [3.136, 2.977, 6.11], [3.282, 0.043, 15.434], [4.432, 2.27, 5.378], [0.206, 2.417, 16.554], [7.929, 3.869, 6.448], [3.072, 6.518, 10.172], [1.584, 0.256, 10.594], [6.676, 9.743, 8.062], [6.801, 7.912, 6.319], [5.627, 1.62, 7.739], [6.175, 0.134, 5.663], [2.279, 6.154, 13.757], [0.434, 5.36, 7.062], [0.163, 8.031, 6.369], [10.256, 8.556, 9.571], [0.555, 9.468, 10.684], [7.96, 4.206, 12.5], [0.292, 0.034, 15.186], [0.928, 6.899, 7.275], [2.892, 5.455, 8.853], [7.207, 5.324, 6.338], [7.089, 4.067, 13.952], [9.414, 9.497, 15.317], [3.947, 5.713, 11.386], [5.21, 9.064, 12.112], [4.222, 3.49, 17.86], [1.546, 0.092, 22.61], [10.29, 8.197, 24.62], [6.15, 4.48, 19.033], [7.16, 2.677, 19.367], [3.293, 1.508, 23.093], [9.222, 8.736, 19.879], [10.246, 1.037, 20.978], [6.794, 0.139, 24.564], [8.243, 3.033, 17.551], [10.291, 6.757, 23.096], [6.029, 0.018, 14.976], [3.632, 4.299, 19.722], [8.642, 5.652, 20.288], [5.041, 7.872, 22.806], [3.535, 5.25, 16.968], [1.66, 1.12, 20.35], [6.155, 6.57, 16.548], [5.042, 9.345, 24.195], [8.553, 5.343, 22.61], [3.292, 0.139, 24.566], [8.539, 7.869, 22.808], [2.775, 10.483, 17.464], [3.435, 1.655, 21.069], [0.053, 3.924, 12.311], [6.788, 8.198, 24.622], [5.042, 2.623, 22.803], [6.794, 5.388, 24.565], [5.042, 4.094, 24.193], [1.761, 4.913, 20.375], [6.85, 6.428, 20.928], [10.295, 5.388, 24.57], [3.292, 5.39, 24.568], [3.293, 8.199, 24.62], [8.553, 0.092, 22.61], [1.544, 5.342, 22.611], [10.294, 0.137, 24.568], [8.433, 10.317, 20.57], [10.396, 6.267, 20.975], [8.542, 2.62, 22.808], [3.133, 6.484, 20.985], [4.814, 7.164, 18.892], [5.83, 3.366, 16.652], [1.542, 7.87, 22.809], [1.095, 2.988, 19.703], [4.165, 7.129, 17.028], [3.291, 6.759, 23.095], [6.79, 6.759, 23.096], [1.542, 9.344, 24.195], [6.522, 9.647, 20.139], [8.84, 3.696, 20.014], [3.165, 10.202, 19.533], [5.047, 0.096, 22.61], [10.294, 2.948, 24.617], [8.543, 9.343, 24.195], [6.79, 2.949, 24.619], [1.545, 2.62, 22.806], [1.545, 4.093, 24.195], [10.067, 2.237, 18.439], [3.294, 2.948, 24.619], [8.69, 9.342, 13.868], [4.962, 5.818, 20.3], [6.791, 1.51, 23.094], [8.478, 1.053, 18.961], [8.46, 5.938, 18.285], [8.546, 4.094, 24.194], [5.002, 0.409, 20.323], [6.821, 1.538, 21.021], [7.156, 4.928, 17.048], [10.294, 1.507, 23.093], [5.043, 5.344, 22.609], [0.91, 0.542, 18.522], [5.871, 4.787, 11.454], [5.362, 1.805, 18.921], [7.314, 0.533, 12.572], [4.812, 9.784, 17.292], [4.515, 8.266, 15.191], [1.221, 5.737, 18.768], [2.038, 8.801, 13.983], [3.07, 1.97, 17.51], [7.302, 1.626, 15.888], [10.01, 8.07, 15.801], [6.608, 2.549, 14.03], [7.407, 8.476, 17.968], [1.201, 8.178, 19.633], [6.654, 7.56, 13.851], [0.708, 5.817, 16.298], [9.018, 1.862, 14.563], [2.464, 8.338, 17.18]]}, "structure_after_r2SCAN": {"cell_angstrom": [10.5, 10.5, 30.0], "elements": "O O O O O Si Si O Si Si Si Si O O O O O O Si O O O Si O Si Si O Si Si O O O O O O Si O O O O Si O O O O Si Si Si O O O Si Si Si O O O O O O O Si O O O Si O O Si Si O O Hf O O O Hf Hf O O O O Hf O O Hf O O Hf O Hf O O O Hf O O O O O Hf Hf O O O O O O O Hf O O O O O O O Hf Hf Hf Hf O O O O O Hf O O Hf Hf O O Hf Hf O O Hf Hf O Hf Hf O O Lu O Ba O O O Ba O Lu O O Ba Ba Ba Ba O O", "tags": "00011101110100101100001110110011101000110001010010101100001001111000111112211211212111211122221112222112222221121112112221112222221211211211122111111111111111111", "positions_angstrom": [[0.65, 7.372, 8.831], [7.923, 1.244, 9.059], [8.606, 9.774, 6.046], [8.629, 9.994, 16.184], [3.063, 10.189, 11.049], [8.076, 6.618, 10.148], [7.054, 9.508, 6.489], [6.897, 6.491, 11.206], [7.945, 2.839, 9.394], [2.589, 5.336, 12.302], [3.577, 5.791, 7.421], [0.182, 1.535, 15.022], [9.646, 9.429, 8.354], [1.666, 3.479, 5.494], [8.953, 7.97, 10.339], [0.365, 2.667, 7.592], [8.159, 4.477, 15.061], [3.791, 7.968, 9.95], [6.63, 6.561, 7.224], [2.725, 1.775, 7.116], [2.504, 6.864, 6.822], [7.392, 6.573, 8.669], [1.315, 2.762, 12.488], [1.193, 1.457, 11.516], [4.938, 9.539, 15.471], [6.426, 0.661, 8.797], [5.425, 0.086, 9.988], [9.317, 4.139, 11.406], [10.016, 9.482, 6.786], [9.395, 3.806, 5.722], [9.209, 2.878, 10.404], [9.175, 5.432, 10.436], [1.266, 2.274, 14.008], [0.58, 0.2, 6.603], [6.582, 3.242, 10.117], [1.262, 1.297, 7.606], [8.175, 3.65, 8.035], [7.003, 2.709, 5.795], [5.969, 4.829, 13.541], [1.795, 6.299, 11.157], [0.353, 3.848, 6.446], [1.536, 0.612, 9.034], [5.041, 6.431, 7.513], [2.616, 3.692, 12.148], [3.737, 4.37, 6.676], [4.474, 9.377, 10.753], [5.783, 1.675, 6.105], [3.136, 2.977, 6.11], [3.477, -0.25, 15.281], [4.432, 2.27, 5.378], [0.414, 2.244, 16.47], [7.929, 3.869, 6.448], [3.103, 6.496, 10.172], [1.608, 0.202, 10.58], [6.676, 9.743, 8.062], [6.801, 7.912, 6.319], [5.627, 1.62, 7.739], [6.175, 0.134, 5.663], [2.364, 5.885, 13.747], [0.434, 5.36, 7.062], [0.163, 8.031, 6.369], [10.248, 8.543, 9.569], [0.575, 9.427, 10.662], [8.068, 4.165, 12.421], [0.489, -0.094, 15.034], [0.928, 6.899, 7.275], [2.892, 5.455, 8.853], [7.207, 5.324, 6.338], [7.241, 3.872, 13.876], [9.638, 9.321, 15.099], [4.005, 5.669, 11.341], [5.284, 8.968, 12.03], [4.436, 3.178, 17.682], [1.797, -0.317, 22.444], [10.541, 7.788, 24.454], [6.376, 4.129, 18.863], [7.368, 2.312, 19.201], [3.544, 1.1, 22.927], [9.494, 8.405, 19.688], [10.492, 0.673, 20.802], [7.046, -0.27, 24.398], [8.406, 2.692, 17.391], [10.542, 6.348, 22.93], [6.207, -0.274, 14.785], [3.882, 3.948, 19.556], [8.896, 5.279, 20.14], [5.293, 7.463, 22.64], [3.746, 4.933, 16.795], [1.908, 0.792, 20.181], [6.382, 6.279, 16.414], [5.294, 8.936, 24.029], [8.804, 4.934, 22.444], [3.543, -0.27, 24.4], [8.79, 7.46, 22.642], [2.973, 10.183, 17.306], [3.695, 1.277, 20.9], [0.165, 3.903, 12.232], [7.04, 7.789, 24.457], [5.293, 2.214, 22.637], [7.045, 4.979, 24.399], [5.294, 3.685, 24.027], [2.007, 4.568, 20.214], [7.103, 6.041, 20.758], [10.546, 4.979, 24.404], [3.544, 4.981, 24.402], [3.544, 7.79, 24.454], [8.804, -0.317, 22.444], [1.796, 4.933, 22.445], [10.546, -0.272, 24.402], [8.691, 9.962, 20.404], [10.654, 5.88, 20.802], [8.794, 2.211, 22.642], [3.377, 6.123, 20.821], [5.026, 6.81, 18.726], [6.029, 3.088, 16.457], [1.793, 7.461, 22.643], [1.335, 2.663, 19.582], [4.375, 6.803, 16.859], [3.542, 6.35, 22.929], [7.041, 6.35, 22.93], [1.794, 8.935, 24.029], [6.78, 9.306, 19.96], [9.101, 3.329, 19.813], [3.4, 9.871, 19.34], [5.298, -0.313, 22.444], [10.545, 2.538, 24.451], [8.794, 8.934, 24.029], [7.042, 2.54, 24.453], [1.796, 2.211, 22.64], [1.796, 3.684, 24.029], [10.27, 1.948, 18.343], [3.546, 2.539, 24.454], [8.925, 9.208, 13.641], [5.202, 5.47, 20.135], [7.043, 1.101, 22.928], [8.71, 0.718, 18.808], [8.713, 5.606, 18.135], [8.797, 3.685, 24.028], [5.246, 0.053, 20.136], [7.042, 1.183, 20.852], [7.369, 4.626, 16.937], [10.545, 1.098, 22.927], [5.295, 4.936, 22.443], [1.136, 0.252, 18.35], [5.908, 4.688, 11.485], [5.604, 1.444, 18.716], [7.429, 0.309, 12.412], [5.036, 9.486, 17.117], [4.709, 7.963, 15.03], [1.491, 5.407, 18.606], [2.124, 8.505, 13.975], [3.28, 1.67, 17.342], [7.458, 1.363, 15.726], [10.295, 7.891, 15.491], [6.799, 2.343, 13.85], [7.65, 8.167, 17.808], [1.482, 7.832, 19.512], [6.922, 7.38, 13.837], [0.887, 5.484, 16.168], [9.193, 1.699, 14.472], [2.668, 8.016, 17.005]]}, "run_times": ["melt and quench of 2 cells with the learned potential PET-MAD, 64 runs (161 atoms): 1,954 to 5,116 s each on 4 vCPUs (AMD EPYC, Intel Xeon).", "r²SCAN relaxation, 128 runs (161 atoms): 110 to 1,022 s each on 16 vCPUs (AMD EPYC, Intel Xeon).", "HSE06 single point, 4 runs (161 atoms): 421 to 685 s each on 16 vCPUs (AMD EPYC, Intel Xeon)."]}